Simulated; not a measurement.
{"title": "On fluorinated α-Al₂O₃(0001), with 10.2 F per nm², one Al atom takes 1 DME", "sort": "ligand addition", "process": "A model of a step in thermal atomic layer etching. Materials and reagents are varied systematically, so this pair needn't be a known or workable etch.", "surface": "fluorinated α-Al₂O₃(0001), with 10.2 F per nm². The reacting atom is one of the top Al atoms, chosen for its bonds to F. As prepared it has 2 O and 2 F as neighbours, of which 1 F is terminal. But the starting surface here is a rebuilt form that a search found, 0.97 eV below the prepared one in r²SCAN+rVV10, in which the Al atom has moved 5.5 Å and has 3 F and 3 O as neighbours.", "notation": "Each energy is that of its equation's right side less the left, so it's negative where energy is released. What isn't in square brackets is a gas. DME is 1,2-dimethoxyethane.", "series": [{"series": "On fluorides and fluorinated surfaces, a metal atom takes 1 DME", "what_changes": "the surface", "here": "fluorinated α-Al₂O₃(0001), with 10.2 F per nm²"}, {"series": "On fluorinated α-Al₂O₃(0001), with 10.2 F per nm², one Al atom takes 1 of a neutral base", "what_changes": "the ligand", "here": "DME"}], "method": {"slab": "The slab was cut from the bulk crystal, with 4 Al–O₃–Al layers, of which the lowest is held. Some of the top layer's O were each exchanged for two F, at places that were sought with the learned potential PET-MAD and ranked in r²SCAN+rVV10. Its back has the same ending, which is held too. For this record DFT relaxed all but the 42 held atoms of the slab's 154 (Al₅₆O₇₀F₂₈), in a periodic cell of 12.58 by 12.58 Å at 120° (1.37 nm²) that is 30 Å high.", "dft": "Plane-wave PAW DFT in our DFT code, with a cutoff of 570 eV (around which the plane waves fade out), the Γ point alone, Gaussian smearing of 0.02 eV and a dipole correction. Each gas is one molecule in a box, at the same cutoff. Structures were converged on r²SCAN+rVV10's own forces, to 0.03 eV/Å unless a doubt says otherwise, by our optimiser, in which a learned potential only chooses the next point. Each energy is then a single point with a search for lower electronic states, magnetic ones included. The values in HSE06-D3(BJ), rev-vdW-DF2, RPBE and ωB97M-V are such single points on r²SCAN+rVV10's structures, and not those methods' own minima or saddles. RPBE has no dispersion term, so can put a state that dispersion binds, as it does a large adsorbed molecule, far too high.", "search": "Each changed surface was searched with the potential PET-MAD-S 1.6, learned from r²SCAN without spin, with D3(BJ) added, in 624 to 816 relaxations from random starts, short hot dynamics, ligands placed anew and hops of anions. Only forms in which every ligand is whole and bonded to the reacting atom, and no other metal atom has moved by over 1.6 Å, were counted. Those counts include a deeper search, from new starts and with more moves of anions, for the starting surface, the surface with 1 DME on its Al atom and the surface without its Al atom and 3 F. The prepared surface stays the start unless DFT puts another form over 0.1 eV lower. A further search began from a form of the state before that DFT had relaxed. The vacancy was also searched without the limit on moves, which found nothing over 0.1 eV below the given form. More starts were then made from these states' forms and their relatives' (with other ligands, or more or fewer, on this slab or a like one), and most were first relaxed and ranked with a second learned potential. Such a start led DFT to the given form of [the starting surface] and [the surface without its Al atom and 3 F]. This record's counts and times leave out that ranking, and the starts that weren't kept. Molecules' shapes and spins were searched with the learned potential OrbMol-v2. DFT relaxed the lowest one or few of each, and its own lowest is given. A lower form may exist."}, "known_errors": ["This sort of step hasn't been checked against measurements on surfaces.", "A search with twice the effort and another seed led DFT to a form of one of the changed surfaces over 0.1 eV lower in 11 of 46 repeated cases (by up to 1.33 eV). Those repeats were made without any deeper search. On halides, slabs with 1.5 to 2.1 times the atoms changed 12 cases' energies by 0.076 eV on average (2.1% of their mean size), and by at most 0.22. VASP, on the same structures and where it found the same total moments, changed 26 cases' energies by 0.035 eV on average (1.3% of their mean size), and by at most 0.18. A finer k-mesh changed 24 cases' energies by 0.007 eV on average (0.2% of their mean size), and by at most 0.08.", "With two or more ligands on the atom, one search alone can miss a far lower form. ", "Molecules and crystals passed our check of the changes between like cases, against measured or tabulated enthalpies, which include the vibrations that these energies lack. r²SCAN+rVV10's mean errors, with their shares of the enthalpies' mean size, were 0.17 eV (5%) for 19 sublimations of halides, 0.10 eV (9%) for 13 gaseous dimers and adducts, 0.31 eV (33%) for 9 gas reactions that each exchange two to four F for Cl (half of it from InF₃ alone) and 0.33 eV (35%) for 4 reactions that form gaseous acetylacetonates. In the first two groups its values mostly lie above the enthalpies. On r²SCAN+rVV10's structures the four shares were 4, 8, 50 and 52% in HSE06-D3(BJ); 11, 10, 39 and 46% in rev-vdW-DF2; 43, 42, 41 and 53% in RPBE; 4, 5, 35 and 24% in ωB97M-V.", "Energies are electronic ones, extrapolated to no smearing, with no zero-point, thermal or entropy terms and no spin–orbit coupling. They hold for this slab and coverage, and the slab's size wasn't varied for this case.", "These are differences between minima. No barrier was calculated, nor any decomposition of the ligands, and each gas is the one written molecule, though some would condense or form larger ones."], "values": [{"quantity": "energy to take up the last ligand", "definition": "[the starting surface] + DME → [the surface with 1 DME on its Al atom]", "eV": {"r²SCAN+rVV10": -2.28, "HSE06-D3(BJ)": -2.14, "rev-vdW-DF2": -1.99, "RPBE": -0.56, "ωB97M-V": -2.34}, "agreement": "The 4 methods with dispersion agree on the sign, and span 0.35 eV, or 15% of r²SCAN+rVV10's value. RPBE, without dispersion, has the same sign as r²SCAN+rVV10."}, {"quantity": "energy for the atom to leave with its ligands", "definition": "[the surface with 1 DME on its Al atom] → [the surface without its Al atom and 3 F] + AlF₃(DME)", "eV": {"r²SCAN+rVV10": 4.97, "HSE06-D3(BJ)": 4.86, "rev-vdW-DF2": 4.39, "RPBE": 2.52, "ωB97M-V": 4.93}, "agreement": "The 4 methods with dispersion agree on the sign, and span 0.58 eV, or 12% of r²SCAN+rVV10's value. RPBE, without dispersion, has the same sign as r²SCAN+rVV10."}, {"quantity": "energy for the atom to leave as its plain halide", "definition": "[the starting surface] → [the surface without its Al atom and 3 F] + AlF₃", "eV": {"r²SCAN+rVV10": 4.46, "HSE06-D3(BJ)": 4.29, "rev-vdW-DF2": 3.89, "RPBE": 2.86, "ωB97M-V": 4.3}, "agreement": "The 4 methods with dispersion agree on the sign, and span 0.57 eV, or 13% of r²SCAN+rVV10's value. RPBE, without dispersion, has the same sign as r²SCAN+rVV10."}, {"quantity": "energy of the whole removal from this site", "definition": "[the starting surface] + DME → [the surface without its Al atom and 3 F] + AlF₃(DME)", "eV": {"r²SCAN+rVV10": 2.69, "HSE06-D3(BJ)": 2.72, "rev-vdW-DF2": 2.4, "RPBE": 1.96, "ωB97M-V": 2.59}, "agreement": "The 4 methods with dispersion agree on the sign, and span 0.32 eV, or 12% of r²SCAN+rVV10's value. RPBE, without dispersion, has the same sign as r²SCAN+rVV10."}], "notes": ["In the search for the surface with 1 DME on its Al atom, the learned potential met a form 0.74 eV below its own lowest, in which a ligand was no longer bonded to the reacting atom, and which DFT didn't calculate. That form was passed over, so the state may be metastable.", "With 1 DME, 1 of the surface's own F has gone to a new site, and that state's energy includes this, on which the methods can differ much."], "states": {"about": "All of these are r²SCAN+rVV10's, unless a key names another method. An atom's number is its place in the cell, and a bonded neighbour is any atom within about 1.3 times the sum of the covalent radii. A slab's gap and edges are those of the whole thin slab at its k-points, surface states and underside included, so they aren't the material's own. Where a molecule has no bound empty level, its LUMO is a state of its box. The dipole is the whole cell's, and is positive where its positive end is on top. Numbers differ from state to state. Positions are those of the reacting atom, its ligands and their bonded neighbours, or of the atoms around a vacancy, with the vacuum along +z.", "each": [{"state": "the starting surface", "formula": "Al₅₆O₇₀F₂₈", "other_starts_relaxed_by_dft_lie_higher_by_eV": [0.2, 0.27, 0.4, 0.97], "bonded_neighbours_Å": {"Al144": "F136 1.73, F149 1.85, F150 1.91, O127 1.89, O125 1.92, O121 1.93"}, "bonds_that_tie_it_to_the_surface_Å": {"Al144": [1.73, 1.85, 1.89, 1.91, 1.92, 1.93]}, "bader_charges_e": {"Al144": 2.62}, "gap_eV": {"r²SCAN+rVV10": 5.84, "HSE06-D3(BJ)": 6.89}, "band_edges_from_the_vacuum_eV": {"r²SCAN+rVV10": {"highest_filled": -8.89, "lowest_empty": -3.05}, "HSE06-D3(BJ)": {"highest_filled": -9.8, "lowest_empty": -2.9}}, "dipole_e_Å": 0.89, "positions_Å": "O121 10.51 3.51 14.92; O125 9.64 1.13 14.73; O127 12.09 1.51 14.76; F136 9.49 2.67 16.96; Al144 10.77 1.96 16.04; F149 10.54 0.27 16.77; F150 12.40 2.51 16.88"}, {"state": "the surface with 1 DME on its Al atom", "formula": "Al₅₆C₄H₁₀O₇₂F₂₈", "other_starts_relaxed_by_dft_lie_higher_by_eV": [0.14, 0.33, 0.39, 0.41, 1.15, 1.19, 1.25, 1.27], "bonded_neighbours_Å": {"Al144": "F136 1.77, F151 1.92, O127 1.84, O155 1.89, O125 1.90, O121 1.94"}, "bonds_that_tie_it_to_the_surface_Å": {"Al144": [1.77, 1.84, 1.9, 1.92, 1.94]}, "ligands'_bonds_to_metal_atoms_Å": ["DME: O155–Al144 1.89, O159–Al145 2.08"], "rise_from_its_starting_place_Å": 0.03, "bader_charges_e": {"Al144": 2.61, "O155": -1.24, "O159": -1.18, "sum over the ligands": 0.05}, "gap_eV": {"r²SCAN+rVV10": 6.31, "HSE06-D3(BJ)": 7.37}, "band_edges_from_the_vacuum_eV": {"r²SCAN+rVV10": {"highest_filled": -7.5, "lowest_empty": -1.19}, "HSE06-D3(BJ)": {"highest_filled": -8.39, "lowest_empty": -1.01}}, "dipole_e_Å": 2.01, "positions_Å": "O121 10.53 3.47 14.92; O125 9.67 1.12 14.68; O127 12.20 1.43 15.10; F136 9.22 2.52 16.81; Al144 10.71 1.91 16.06; Al145 13.86 1.35 15.91; F151 10.34 0.18 16.80; O155 11.67 2.50 17.57; C156 11.41 1.91 18.88; C157 12.19 3.86 17.64; C158 13.65 3.83 17.97; O159 14.38 3.02 17.04; C160 15.71 2.78 17.57; H161 11.42 0.83 18.74; H162 12.21 2.19 19.55; H163 10.44 2.27 19.23; H164 12.02 4.30 16.66; H165 11.63 4.43 18.38; H166 14.05 4.85 17.94; H167 13.82 3.43 18.98; H168 16.17 3.73 17.81; H169 15.62 2.15 18.46; H170 16.28 2.26 16.80"}, {"state": "DME", "formula": "C₄H₁₀O₂", "bader_charges_e": {"O5": -1.12}}, {"state": "the surface without its Al atom and 3 F", "formula": "Al₅₅O₇₀F₂₅", "other_starts_relaxed_by_dft_lie_higher_by_eV": [0.55, 0.56, 0.66, 0.76, 0.76, 0.93], "bonded_neighbours_Å": {"O125": "Al143 1.69, Al119 1.81, Al106 1.92", "O127": "Al144 1.74, Al113 1.78, Al106 1.87", "O121": "Al141 1.74, Al117 1.78, Al106 1.86", "Al141": "F147 1.64, F134 1.88, O133 1.74, O121 1.74", "Al143": "O125 1.69, O120 1.70, O129 1.71", "F148": "Al144 1.64", "Al119": "O133 1.77, O125 1.81, O88 1.90, O101 1.94, O98 2.00, F136 1.81", "F136": "Al119 1.81, Al110 1.83"}, "gap_eV": {"r²SCAN+rVV10": 5.66, "HSE06-D3(BJ)": 6.65}, "dipole_e_Å": 0.97, "positions_Å": "Al119 8.04 1.61 13.92; O121 10.47 3.60 14.77; O125 9.54 1.13 14.81; O127 12.18 1.55 14.78; F136 6.96 0.37 14.67; Al141 8.96 3.99 15.53; Al143 9.84 -0.53 15.00; F148 13.44 2.67 17.14"}, {"state": "AlF₃(DME)", "formula": "AlC₄H₁₀O₂F₃", "other_starts_relaxed_by_dft_lie_higher_by_eV": [0.08], "bonded_neighbours_Å": {"Al1": "F3 1.67, F4 1.67, F2 1.68, O5 1.97, O9 2.21"}, "bader_charges_e": {"Al1": 2.62, "F2": -0.88, "F3": -0.88, "F4": -0.89, "O5": -1.21, "O9": -1.16}, "homo_lumo_gap_eV": {"r²SCAN+rVV10": 7.14, "HSE06-D3(BJ)": 7.69}, "positions_Å": "Al1 7.32 7.27 9.71; F2 6.70 6.33 8.46; F3 6.08 7.38 10.81; F4 8.80 6.63 10.16; O5 7.75 8.66 8.37; C6 7.18 8.71 7.05; C7 8.46 9.86 8.71; C8 9.08 9.61 10.06; O9 8.02 9.05 10.82; C10 8.38 8.76 12.17; H11 6.67 7.76 6.90; H12 6.48 9.54 6.99; H13 7.99 8.84 6.33; H14 7.74 10.69 8.75; H15 9.22 10.06 7.95; H16 9.91 8.90 10.00; H17 9.42 10.55 10.51; H18 9.22 8.06 12.20; H19 7.50 8.30 12.62; H20 8.63 9.69 12.69"}, {"state": "AlF₃", "formula": "AlF₃", "bonded_neighbours_Å": {"Al1": "F4 1.63, F3 1.63, F2 1.63"}, "bader_charges_e": {"Al1": 2.6, "F4": -0.87}}]}, "run_times": ["r²SCAN+rVV10 relaxation in our DFT code, with the learned potential PET-MAD choosing the steps, 29 runs (150 to 170 atoms): 70 to 509 s each on 16 vCPUs (AMD EPYC, AMD EPYC 9755, Intel Xeon, Intel Xeon 6975P-C).", "r²SCAN+rVV10 single point in our DFT code, with a search for lower electronic states, 28 runs (150 to 170 atoms): 54 to 250 s each on 16 vCPUs (AMD EPYC, AMD EPYC 9755, Intel Xeon, Intel Xeon 6975P-C).", "search for low forms with the learned potential PET-MAD and D3(BJ), 9 runs (150 to 170 atoms): 907 to 14,634 s each on 16 vCPUs (AMD EPYC, Intel Xeon).", "search for low forms with the learned potential PET-MAD and D3(BJ), 2 runs (154 atoms): 2,964 to 3,187 s each on 32 vCPUs (AMD EPYC, Intel Xeon).", "rev-vdW-DF2 single point in our DFT code, with a search for lower electronic states, 4 runs (150 to 170 atoms): 93 to 110 s each on 16 vCPUs (AMD EPYC 9755, Intel Xeon 6975P-C).", "RPBE single point in our DFT code, with a search for lower electronic states, 4 runs (150 to 170 atoms): 48 to 79 s each on 16 vCPUs (AMD EPYC 9755, Intel Xeon 6975P-C).", "HSE06-D3(BJ) single point in our DFT code, with a search for lower electronic states, 4 runs (150 to 170 atoms): 13 to 21 s each on one H100.", "ωB97M-V single point in our DFT code, with a search for lower electronic states, 4 runs (150 to 170 atoms): 32 to 36 s each on one H100.", "search for a molecule's low forms with the learned potential OrbMol-v2, 3 runs (4 to 20 atoms): 21 to 85 s each on 8 vCPUs (AMD EPYC, Intel Xeon).", "r²SCAN+rVV10 relaxation of a molecule in our DFT code, with the learned potential OrbMol-v2 choosing the steps, 4 runs (4 to 20 atoms): 13 to 62 s each on 16 vCPUs (AMD EPYC, Intel Xeon).", "r²SCAN+rVV10 single point of a molecule in our DFT code, with a search for lower electronic states, 2 runs (4 to 16 atoms): 29 to 47 s each on 8 vCPUs (AMD EPYC).", "rev-vdW-DF2 single point of a molecule in our DFT code, with a search for lower electronic states, 2 runs (4 to 16 atoms): 18 to 30 s each on 8 vCPUs (AMD EPYC).", "RPBE single point of a molecule in our DFT code, with a search for lower electronic states, 2 runs (4 to 16 atoms): 10 to 15 s each on 8 vCPUs (AMD EPYC).", "HSE06-D3(BJ) single point of a molecule in our DFT code, with a search for lower electronic states (16 atoms): 13 s on one H200.", "ωB97M-V single point of a molecule in our DFT code, with a search for lower electronic states (16 atoms): 20 s on one H200.", "r²SCAN+rVV10 single point of a molecule in our DFT code, with a search for lower electronic states, 2 runs (20 atoms): 59 to 64 s each on 16 vCPUs (Intel Xeon).", "rev-vdW-DF2 single point of a molecule in our DFT code, with a search for lower electronic states (20 atoms): 37 s on 16 vCPUs (AMD EPYC).", "RPBE single point of a molecule in our DFT code, with a search for lower electronic states (20 atoms): 27 s on 16 vCPUs (Intel Xeon Platinum 8488C).", "HSE06-D3(BJ) single point of a molecule in our DFT code, with a search for lower electronic states (20 atoms): 11 s on one H100.", "ωB97M-V single point of a molecule in our DFT code, with a search for lower electronic states (20 atoms): 18 s on one H100.", "HSE06-D3(BJ) single point of a molecule in our DFT code, with a search for lower electronic states (4 atoms): 20 s on 8 vCPUs (AMD EPYC).", "ωB97M-V single point of a molecule in our DFT code, with a search for lower electronic states (4 atoms): 63 s on 8 vCPUs (AMD EPYC)."]}